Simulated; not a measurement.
{"formula": "In5Ga4Sn2", "space_group": "C2/m", "property": "Bader charges", "method": {"name": "r²SCAN, with Bader's analysis of the density", "program": "our DFT code", "known_error": "In our tests on over 100 crystals, our DFT code's and VASP's mean charges of an element differed by 0.01 e in the median, and by about 0.3 e at most, in perchlorates, where our DFT code's match a calculation with all the electrons."}, "notes": ["Sites are numbered by element in the order of the structure's list, and are given only where an element's atoms differ by 0.05 e or more.", "A Bader charge is not an oxidation state: in a salt it's usually smaller, and in an alloy it also counts how the atoms share the space.", "Our own script averages the atoms' charges, and gives any maximum of the density on a bond between two like atoms of a non-metal or metalloid to those atoms.", "Electrons between the atoms, as in an electride, count as an atom's unless the density has a maximum there.", "The values leave out spin–orbit coupling.", "The remaining notes are on the crystal's structure and ground state.", "r²SCAN puts grey tin, the reference for Sn, about 0.1 eV per atom too far below white tin, the metal (against the real difference in Mehl et al., arXiv:2010.07168). So a metal's formation energy can be about 0.1 eV too high for each Sn atom, as our fit to measured intermetallics also finds, with a wide scatter. That changes its energy above the hull only where elemental Sn is a competing phase."], "caution": "The crystal's structure or ground state is in some doubt; see the notes after the results.", "values": {"mean_charges_e": {"In": 0.11, "Ga": -0.12, "Sn": -0.02}, "charges_of_unlike_sites_e": {"Ga1": -0.15, "Ga2": -0.1}, "mean_basin_volumes_Å3": {"In": 26.3, "Ga": 20.3, "Sn": 29.9}}, "structure": {"cell": {"a": 22.271, "b": 3.127, "c": 7.987, "beta": 101.64}, "sites": [["In", "2a", 0, 0, 0], ["In", "4i", 0.3578, 0, -0.0117], ["In", "4i", 0.3992, 0, 0.6443], ["Ga", "4i", 0.1271, 0, 0.6898], ["Ga", "4i", 0.4712, 0, 0.332], ["Sn", "4i", 0.2502, 0, 0.6737]], "relaxed_in": "r²SCAN", "starting_structure": "a calculated one from the Alexandria database"}, "ground_state": {"method": "r²SCAN", "program": "our DFT code", "energy_above_hull_meV_per_atom": 93, "magnetic_order": "none"}, "notes_on_the_results": {"notes": ["The remaining notes are on the crystal's structure and ground state.", "The crystal's relaxation moved far from the starting structure."]}, "run_times": {"this_property": ["Our DFT code, r²SCAN single point with Bader charges (11 atoms, 400 k-points): 18 s on 16 vCPUs (AMD EPYC)."]}}